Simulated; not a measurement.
{"formula": "Sr12P5N2", "space_group": "C2/m", "property": "plasma frequency and Fermi velocity", "method": {"name": "r²SCAN+rVV10", "program": "The DFT code and BoltzTraP2 26.3.1", "known_error": "In our tests on 28 metals, its plasma frequencies missed the measured ones by 13% in the median and were mostly too high, most of all in the magnets Fe and FeSn, at 1.7 and 2.6 times the measured."}, "notes": ["BoltzTraP2 interpolated the bands from 295 irreducible k-points. The sums over the Fermi surface are at 300 K, without spin–orbit coupling. The plasma frequency is Drude's, unscreened. All electrons are taken to have one mean free path λ, which isn't calculated. Correlations that make electrons heavier are left out.", "These are the figures of the magnetic order that is given, and can change much with that order.", "The remaining notes are on the crystal's structure and ground state.", "r²SCAN+rVV10 can give a metal moments that are too large, or that the real one lacks, and can choose the wrong order."], "caution": "Some of these results are doubtful; see the notes after them.", "structure": {"cell": {"a": 16.707, "b": 7.734, "c": 9.554, "beta": 106.54}, "sites": [["Sr", "4i", 0.0046, 0, 0.3206], ["Sr", "4i", 0.4991, 0, 0.3115], ["Sr", "8j", 0.1499, 0.251, 0.0717], ["Sr", "8j", 0.1642, 0.2592, 0.5851], ["P", "2a", 0, 0, 0], ["P", "4i", 0.3067, 0, 0.1506], ["P", "4i", 0.314, 0, 0.6606], ["N", "4h", 0, 0.2472, 0.5]], "relaxed_in": "r²SCAN+rVV10", "starting_structure": "a calculated one from the Alexandria database"}, "values": {"plasma_frequency_eV": 1.01, "rms_fermi_velocity_1e5_m_per_s": 2.59, "resistivity_times_mean_free_path_1e-16_ohm_m2": 139, "lowest_plasma_frequency_eV": 0.95, "highest_plasma_frequency_eV": 1.07, "resistivity_times_mean_free_path_along_best_axis_1e-16_ohm_m2": 110, "resistivity_times_mean_free_path_along_worst_axis_1e-16_ohm_m2": 168, "spin_polarisation_of_current_percent": 7}, "ground_state": {"method": "r²SCAN+rVV10", "program": "dft", "energy_above_hull_meV_per_atom": 57, "magnetic_order": "ferromagnetic", "kind_of_order_is_decided_in_this_method": false}, "notes_on_the_results": {"notes": ["The plasma frequency is 1.07 eV at 7° from [101], 1.01 along b and 0.95 at 24° from c, with a root mean square of 1.01.", "The resistivity times λ is 110 × 10⁻¹⁶ Ω m² at 16° from the normal to the bc plane, 154 along b and 168 at 16° from c, with a harmonic mean of 139.", "The mean plasma frequency is 0.74 eV for the majority spin and 0.69 eV for the minority spin, which add in squares. In these sums the two spins have 0.16 and 0.02 states per eV and atom, with root-mean-square velocities of 2.01 and 5.31 × 10⁵ m/s. With one relaxation time, the current's spin polarisation is 7%, in favour of the majority spin.", "In this method it has few carriers, whose number rests on a slight overlap of the bands, so these figures are only rough.", "The remaining notes are on the crystal's structure and ground state.", "The magnetic order is undecided, since a rougher run with opposed spins, which are slight within the atomic spheres, ended near or below parallel spins and wasn't followed up."]}, "run_times": {"this_property": ["r²SCAN+rVV10 single point with band energies, 5 runs (19 atoms, 180 k-points, spin-polarised): from 51 s (bands at 40 k-points) to 1.8 min (bands at 320 k-points) on 16 vCPUs (AMD EPYC), summing to 7.0 min.", "BoltzTraP2, band interpolation and Boltzmann transport, 3 runs (19 atoms, 8 bands): from 3 s (40 irreducible k-points) to 4 s (295 irreducible k-points) on 4 vCPUs (AMD EPYC), summing to 10 s.", "Together these used 1.9 vCPU-hours."]}}